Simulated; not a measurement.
{"formula": "Si", "crystal": "Si", "space_group": "Fd-3m", "property": "how much a point defect lowers the lattice thermal conductivity", "of": {"defect": "Ga on Si's site", "site": "8a (0.125, 0.125, 0.125)", "charge": -1, "unpaired_electrons": 0, "guest's_distance_from_that_site_in_r²SCAN_Å": 0.0, "masses_amu": {"Ga": 69.7, "Si": 28.1}, "1e20_per_cm3_as_percent_of_the_atoms": 0.2}, "series": ["Defects on Si's site in Si, at a charge of −1, as scatterers of heat", "Ga on Si's site in Si, at each charge, as a scatterer of heat", "Ga on Si's site in different crystals, at a charge of −1, as a scatterer of heat"], "method": {"programs": "VASP 6.6.1 for the forces, phono3py 4.13 for three-phonon scattering and the Boltzmann equation, FourPhonon 1.3 for four-phonon scattering, and our own scripts for the sum over the three lowest branches, isotope scattering (by Tamura's formula), relaxations, force constants and T-matrix", "steps": ["The defect's spin and starting structure were taken from a separate search of ours in VASP, among several structures.", "It was relaxed in r²SCAN in supercells of 64 and 216 sites, and from r²SCAN's structure in HSE06 and in PBEsol in 64, each at that method's own lattice constants, in a uniform background charge. Since one k-point can distort a defect in the small supercell, r²SCAN relaxed it there with 4 symmetric ones, and the force that one alone then leaves was taken out of the other two methods' relaxations. Its distances and stretching constants are given for the large supercell in r²SCAN, and for the small one in the other two.", "In each of those, force constants were calculated for the guest and its first neighbours, and for any far-moved or spin-bearing atoms and their neighbours, by moves of ±0.02 Å, with symmetry used for equivalent atoms. In r²SCAN's small supercell that was done for the nearest 17 atoms, out to about the second neighbours, and every method takes the outer ones' part from there. HSE06 and PBEsol take the change from the small supercell to the large one from r²SCAN. Further out, to about 11 Å, the change in the force constants comes from the defect's strain and the pure crystal's third-order constants.", "Each phonon's rate of scattering is the T-matrix's, which holds to all orders for one defect in an endless crystal (after Mingo and others, 2010). It's averaged over the defect's orientations, multiplied by the concentration, and added to the phonon's other rates. A rate that is given for a frequency is a weighted mean over the phonons within about 12% of it, each scaled to it as the fourth power (or within about 20% and as the square, for the pure crystal's). So near a sharp resonance it can be far from the rate at that very frequency. Mass and bonds interfere, so their separate parts don't add up to the whole. A resonance here is a frequency at which one scattering channel's phase shift rises through an odd multiple of π/2, where that channel scatters as strongly as it can. It may be sharp or very broad, and is counted only if the shift goes on by at least 0.1π before it falls back. The shifts are found with the crystal's spectrum smoothed over about 0.2% of its highest frequency, so a resonance that needs a sharper feature of that spectrum, such as a flat band's edge, isn't counted. In 200 tests on coarser grids of frequencies and wavevectors, 96% gave the same result within 3%. In the others the lowest resonance moved by up to 60%, or was found on only one grid.", "The pure crystal was relaxed in each method, at 0 K and with no thermal expansion. HSE06's was relaxed in r²SCAN with the hybrid's change in the forces and stress added, as found in a supercell of 64 atoms.", "Its harmonic force constants come from moving each atom by ±0.02 Å, in r²SCAN in a supercell of 216 atoms. HSE06's and PBEsol's are those, plus the method's own difference from r²SCAN in 64 atoms. Each supercell has one k-point, away from Γ, and a cutoff of 420 eV.", "Its third- and fourth-order constants were fitted to the forces in small, randomly shaken supercells, in r²SCAN and in PBEsol. HSE06 has no fit of its own. It takes r²SCAN's, with the third order multiplied by 1.02, the ratio of the two methods' cubic forces in one shaken supercell.", "The conductivity is the lattice's alone, with three-phonon, four-phonon and natural isotope scattering, and is a mean over directions unless one is named. Relaxation times were summed over a mesh of 29,791 wavevectors, except in the three lowest branches, which our own script summed over 6,000 distinct ones that crowd towards Γ. There the three- and four-phonon rates are interpolated, with the three-phonon ones near Γ calculated on meshes two and four times as fine. For longer waves than were calculated, both are taken to fall as the square of the frequency. What the full solution of the Boltzmann equation adds to the relaxation times' result was taken from a mesh of 9,261 wavevectors, and the tunnelling between branches was added."], "known_error": "This method missed our pass mark against measurements at 300 K. For 11 impurities that give few free carriers, r²SCAN's added thermal resistivity is typically off by a factor of 1.6, either way, where the mark was 1.5. The worst three are off by 2.5 to 3, and the conductivity itself typically by 22%. Of 21 pairs of their samples that differ clearly, 15 are in the right order. A twelfth impurity gave no result. It's much worse for dopants that give free carriers. For five in Si, 3C-SiC and GaN, the measured added resistivity is typically four times r²SCAN's, and can be far more, probably because the carriers' own scattering is left out. So these values aren't those of a crystal with that many free carriers. The change in the force constants is cut off beyond the nearest atoms, in every method alike. Against r²SCAN's own forces for a frozen sound wave, on ten dopants, that put the bonds' part of the scattering off by about 10% in the middle of the acoustic band, and by a typical factor of 1.5 (2.7 at worst) at the lowest frequencies tested, either way. Against published calculations of 12 defects, r²SCAN's added resistivity is within 40% for nine. For three shallow dopants it's about two to four times smaller than theirs, which we haven't explained."}, "results": {"r²SCAN": {"mean_conductivity_at_300_K_without_free_carriers_W_per_m_K": {"pure": 159, "1e17 per cm³": 159, "1e18 per cm³": 156, "1e19 per cm³": 140, "1e20 per cm³": 91.6, "1e21 per cm³": 38.0}, "defects_per_cm3_that_lower_it_by": {"a tenth": 7.6e+18, "half": 1.6e+20}, "with_1e20_defects_per_cm3": {"fall_at_300_K_percent": 42, "added_thermal_resistivity_at_300_K_m_K_per_kW": 4.6, "conductivity_at_300_K_with_part_of_the_scattering_W_per_m_K": {"the change of mass alone": 102, "the change of the bonds alone": 141}, "other_conductivities_W_per_m_K": {"at 200 K": {"pure": 285, "with_defects": 139}, "at 400 K": {"pure": 110, "with_defects": 70.1}, "at 600 K": {"pure": 67.1, "with_defects": 47.9}, "with boundaries that limit free paths to 20 nm, at 300 K": {"pure": 17.9, "with_defects": 14.1}, "with boundaries that limit free paths to 100 nm, at 300 K": {"pure": 46.2, "with_defects": 28.5}, "with boundaries that limit free paths to 1000 nm, at 300 K": {"pure": 95.0, "with_defects": 48.6}}, "below_which_half_of_the_heat_is_carried_by_relaxation_times_at_300_K": {"frequency_THz": {"pure": 3.1}, "free_path_nm": {"pure": 370}}, "mean_scattering_rates_of_phonons_at_300_K_per_ns": {"1 THz": {"by_the_defects": 0.075, "by_their_mass_alone": 0.063, "by_their_bonds_alone": 0.0069, "in_the_pure_crystal": 0.95}, "1.5 THz": {"by_the_defects": 0.5, "by_their_mass_alone": 0.37, "by_their_bonds_alone": 0.035, "in_the_pure_crystal": 2.5}, "2 THz": {"by_the_defects": 2.5, "by_their_mass_alone": 1.6, "by_their_bonds_alone": 0.12, "in_the_pure_crystal": 5.5}, "3 THz": {"by_the_defects": 120, "by_their_mass_alone": 28, "by_their_bonds_alone": 1.3, "in_the_pure_crystal": 14}, "4 THz": {"by_the_defects": 100, "by_their_mass_alone": 76, "by_their_bonds_alone": 19, "in_the_pure_crystal": 41}, "6 THz": {"by_the_defects": 64, "by_their_mass_alone": 37, "by_their_bonds_alone": 21, "in_the_pure_crystal": 53}}}, "lowest_resonance": {"frequency_THz": 3.3}, "the_guest's_neighbours": [{"to": "4 Si", "distance_Å": 2.38, "stretching_constant_eV_per_Å2": 7.1}], "Si's_neighbours_in_the_pure_crystal": [{"to": "4 Si", "distance_Å": 2.36, "stretching_constant_eV_per_Å2": 7.8}], "principal_stiffnesses_against_moving_that_atom_alone_eV_per_Å2": {"Ga": [11.3, 11.3, 11.3], "Si in the pure crystal": [13.8, 13.8, 13.8]}}, "HSE06": {"mean_conductivity_at_300_K_without_free_carriers_W_per_m_K": {"pure": 167, "1e17 per cm³": 167, "1e18 per cm³": 164, "1e19 per cm³": 146, "1e20 per cm³": 95.8, "1e21 per cm³": 39.6}, "defects_per_cm3_that_lower_it_by": {"a tenth": 7.1e+18, "half": 1.5e+20}, "with_1e20_defects_per_cm3": {"fall_at_300_K_percent": 43, "added_thermal_resistivity_at_300_K_m_K_per_kW": 4.5, "conductivity_at_300_K_with_part_of_the_scattering_W_per_m_K": {"the change of mass alone": 107, "the change of the bonds alone": 146}, "other_conductivities_W_per_m_K": {"at 200 K": {"pure": 302, "with_defects": 146}, "at 400 K": {"pure": 116, "with_defects": 73.4}, "at 600 K": {"pure": 70.9, "with_defects": 50.2}, "with boundaries that limit free paths to 20 nm, at 300 K": {"pure": 18.1, "with_defects": 14.1}, "with boundaries that limit free paths to 100 nm, at 300 K": {"pure": 46.6, "with_defects": 28.7}, "with boundaries that limit free paths to 1000 nm, at 300 K": {"pure": 97.0, "with_defects": 49.1}}, "below_which_half_of_the_heat_is_carried_by_relaxation_times_at_300_K": {"frequency_THz": {"pure": 3.0}, "free_path_nm": {"pure": 440}}, "mean_scattering_rates_of_phonons_at_300_K_per_ns": {"1 THz": {"by_the_defects": 0.076, "by_their_mass_alone": 0.062, "by_their_bonds_alone": 0.0081, "in_the_pure_crystal": 0.88}, "1.5 THz": {"by_the_defects": 0.5, "by_their_mass_alone": 0.37, "by_their_bonds_alone": 0.042, "in_the_pure_crystal": 2.3}, "2 THz": {"by_the_defects": 2.5, "by_their_mass_alone": 1.5, "by_their_bonds_alone": 0.14, "in_the_pure_crystal": 5.0}, "3 THz": {"by_the_defects": 140, "by_their_mass_alone": 28, "by_their_bonds_alone": 1.6, "in_the_pure_crystal": 13}, "4 THz": {"by_the_defects": 99, "by_their_mass_alone": 75, "by_their_bonds_alone": 24, "in_the_pure_crystal": 39}, "6 THz": {"by_the_defects": 66, "by_their_mass_alone": 36, "by_their_bonds_alone": 24, "in_the_pure_crystal": 56}}}, "lowest_resonance": {"frequency_THz": 3.2}, "the_guest's_neighbours": [{"to": "4 Si", "distance_Å": 2.38, "stretching_constant_eV_per_Å2": 7.4}], "Si's_neighbours_in_the_pure_crystal": [{"to": "4 Si", "distance_Å": 2.35, "stretching_constant_eV_per_Å2": 8.1}], "principal_stiffnesses_against_moving_that_atom_alone_eV_per_Å2": {"Ga": [11.4, 11.4, 11.4], "Si in the pure crystal": [14.3, 14.3, 14.3]}}, "PBEsol": {"mean_conductivity_at_300_K_without_free_carriers_W_per_m_K": {"pure": 127, "1e17 per cm³": 127, "1e18 per cm³": 125, "1e19 per cm³": 113, "1e20 per cm³": 77.8, "1e21 per cm³": 34.1}, "defects_per_cm3_that_lower_it_by": {"a tenth": 8.4e+18, "half": 2e+20}, "with_1e20_defects_per_cm3": {"fall_at_300_K_percent": 39, "added_thermal_resistivity_at_300_K_m_K_per_kW": 5.0, "conductivity_at_300_K_with_part_of_the_scattering_W_per_m_K": {"the change of mass alone": 85.9, "the change of the bonds alone": 114}, "other_conductivities_W_per_m_K": {"at 200 K": {"pure": 231, "with_defects": 120}, "at 400 K": {"pure": 87.3, "with_defects": 58.5}, "at 600 K": {"pure": 52.9, "with_defects": 39.4}, "with boundaries that limit free paths to 20 nm, at 300 K": {"pure": 15.3, "with_defects": 12.3}, "with boundaries that limit free paths to 100 nm, at 300 K": {"pure": 36.2, "with_defects": 23.9}, "with boundaries that limit free paths to 1000 nm, at 300 K": {"pure": 73.1, "with_defects": 40.6}}, "below_which_half_of_the_heat_is_carried_by_relaxation_times_at_300_K": {"frequency_THz": {"pure": 2.6}, "free_path_nm": {"pure": 540}}, "mean_scattering_rates_of_phonons_at_300_K_per_ns": {"1 THz": {"by_the_defects": 0.099, "by_their_mass_alone": 0.078, "by_their_bonds_alone": 0.011, "in_the_pure_crystal": 1.1}, "1.5 THz": {"by_the_defects": 0.71, "by_their_mass_alone": 0.49, "by_their_bonds_alone": 0.056, "in_the_pure_crystal": 2.8}, "2 THz": {"by_the_defects": 4.4, "by_their_mass_alone": 2.2, "by_their_bonds_alone": 0.21, "in_the_pure_crystal": 6.3}, "3 THz": {"by_the_defects": 160, "by_their_mass_alone": 63, "by_their_bonds_alone": 8.2, "in_the_pure_crystal": 21}, "4 THz": {"by_the_defects": 65, "by_their_mass_alone": 49, "by_their_bonds_alone": 40, "in_the_pure_crystal": 66}, "6 THz": {"by_the_defects": 57, "by_their_mass_alone": 31, "by_their_bonds_alone": 27, "in_the_pure_crystal": 84}}}, "lowest_resonance": {"frequency_THz": 2.9}, "the_guest's_neighbours": [{"to": "4 Si", "distance_Å": 2.37, "stretching_constant_eV_per_Å2": 7.2}], "Si's_neighbours_in_the_pure_crystal": [{"to": "4 Si", "distance_Å": 2.35, "stretching_constant_eV_per_Å2": 7.7}], "principal_stiffnesses_against_moving_that_atom_alone_eV_per_Å2": {"Ga": [10.8, 10.8, 10.8], "Si in the pure crystal": [13.1, 13.1, 13.1]}}}, "agreement": "At 300 K, 1e20 of these defects per cm³ lower the mean conductivity by 42% in r²SCAN, 43% in HSE06 and 39% in PBEsol. So the methods agree closely on the added resistivity, whose largest value is 1.12 times the smallest. Beside that of the Si that it replaces, the guest's mean stiffness is 18% lower in r²SCAN, 20% lower in HSE06 and 18% lower in PBEsol. In every method the change of mass alone scatters more than that of the bonds. The lowest resonance is at 3.3 THz in r²SCAN, 3.2 THz in HSE06 and 2.9 THz in PBEsol.", "structure": {"host": {"cell_in_Å": {"r²SCAN": {"a": 5.44}, "HSE06": {"a": 5.432}, "PBEsol": {"a": 5.436}}, "sites_in_r²SCAN": [["Si", "8a", 0.125, 0.125, 0.125]], "origin_choice": 2, "starting_structure": "a measured one from the Crystallography Open Database"}, "the_guest's_place_in_r²SCAN_as_fractions_of_the_cell": [0.125, 0.125, 0.125], "nearby_atoms_in_r²SCAN_in_Å_from_the_guest_with_x_along_a_and_y_in_the_plane_of_a_and_b": [["Ga", 0.0, 0.0, 0.0], ["Si", 1.37, -1.37, 1.38], ["Si", 1.37, 1.38, -1.37], ["Si", -1.37, 1.37, 1.37], ["Si", -1.38, -1.37, -1.37], ["Si", -0.02, 2.72, 2.72], ["Si", -0.02, -2.72, -2.72], ["Si", -2.73, -2.72, -0.02], ["Si", -2.72, 0.02, 2.72], ["Si", 2.72, 2.73, -0.02], ["Si", 2.72, 0.02, -2.72], ["Si", 0.02, 2.73, -2.72], ["Si", -2.73, -0.02, -2.72], ["Si", -2.72, 2.72, 0.02], ["Si", 0.02, -2.72, 2.73], ["Si", 2.72, -2.72, 0.02], ["Si", 2.72, -0.02, 2.73]]}, "notes": {"on all the methods": ["These values are for this defect alone, spread at random, with no clusters or precipitates. The higher concentrations may be far more than the crystal can dissolve.", "A charged defect comes with free carriers or with other defects that balance its charge, and their own scattering is left out, as is any heat that carriers conduct. For a shallow dopant, the free carriers can scatter more than the dopant does.", "Spin–orbit coupling is left out.", "In r²SCAN, the added resistivity at 1e20 per cm³ changes by 2.1% without the finest mesh of wavevectors, by relaxation times, and by 1.4% if the second neighbours' own force constants come from the strain alone.", "The pure crystal's own force constants and scattering rates were calculated once beforehand, in 83 core-hours, which the runs below leave out.", "VASP prints its BRMIX warning once in a charged cell's first, rough run, since that starts from neutral atoms' density. That one is harmless."]}, "run_times": ["r²SCAN relaxation in VASP, 2 runs (64 to 216 atoms): 296 to 1,241 s each on 32 vCPUs (AMD EPYC).", "r²SCAN relaxation in VASP (64 atoms): 132 s on 16 vCPUs (AMD EPYC).", "r²SCAN force constants in VASP (64 atoms): 368 s on 16 vCPUs (Intel Xeon).", "the change in the force constants, and the supercell's stability, 4 runs: 1 to 2 s each on 4 vCPUs (AMD EPYC, Intel Xeon).", "r²SCAN force constants in VASP, 2 runs (216 atoms): 1,260 to 1,540 s each on 32 vCPUs (AMD EPYC).", "the T-matrix, and the Boltzmann equation in phono3py, 3 runs: 298 to 480 s each on 16 vCPUs (AMD EPYC, Intel Xeon).", "the scattering's phase shifts, for any resonances, 3 runs: 99 to 102 s each on 16 vCPUs (AMD EPYC).", "HSE06 relaxation in VASP (64 atoms): 285 s on 16 vCPUs (Intel Xeon).", "HSE06 force constants in VASP (64 atoms): 950 s on 16 vCPUs (AMD EPYC).", "PBEsol relaxation in VASP (64 atoms): 45 s on 16 vCPUs (Intel Xeon).", "PBEsol force constants in VASP (64 atoms): 135 s on 16 vCPUs (Intel Xeon)."]}